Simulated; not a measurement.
{"formula": "V4WRu5", "space_group": "P4/mmm", "property": "plasma frequency and Fermi velocity", "method": {"name": "r²SCAN", "program": "The DFT code and BoltzTraP2 26.3.1", "known_error": "In our tests on 28 metals, its plasma frequencies missed the measured ones by 13% in the median and were mostly too high, most of all in the magnets Fe and FeSn, at 1.7 and 2.6 times the measured."}, "notes": ["BoltzTraP2 interpolated the bands from 2384 irreducible k-points. The sums over the Fermi surface are at 300 K, without spin–orbit coupling. The plasma frequency is Drude's, unscreened. All electrons are taken to have one mean free path λ, which isn't calculated. Correlations that make electrons heavier are left out.", "These are the figures of the magnetic order that is given, and can change much with that order.", "The remaining notes are on the crystal's structure and ground state.", "r²SCAN can give a metal moments that are too large, or that the real one lacks, and can choose the wrong order."], "caution": "The crystal's structure or ground state is in some doubt; see the notes after the results.", "values": {"plasma_frequency_eV": 4.49, "rms_fermi_velocity_1e5_m_per_s": 3.2, "resistivity_times_mean_free_path_1e-16_ohm_m2": 9.15, "lowest_plasma_frequency_eV": 2.89, "highest_plasma_frequency_eV": 5.1, "resistivity_times_mean_free_path_along_best_axis_1e-16_ohm_m2": 7.21, "resistivity_times_mean_free_path_along_worst_axis_1e-16_ohm_m2": 19.9, "spin_polarisation_of_current_percent": 14}, "structure": {"cell": {"a": 2.934, "c": 15.884}, "sites": [["V", "2g", 0, 0, 0.2082], ["V", "2g", 0, 0, 0.4032], ["W", "1a", 0, 0, 0], ["Ru", "1d", 0.5, 0.5, 0.5], ["Ru", "2h", 0.5, 0.5, 0.1189], ["Ru", "2h", 0.5, 0.5, 0.3072]], "relaxed_in": "r²SCAN", "starting_structure": "a calculated one from the Alexandria database"}, "ground_state": {"method": "r²SCAN", "program": "dft", "energy_above_hull_meV_per_atom": 68, "magnetic_order": "ferromagnetic", "kind_of_order_is_decided_in_this_method": false}, "notes_on_the_results": {"notes": ["The plasma frequency is 5.10 eV in the ab plane and 2.89 along c, with a root mean square of 4.49.", "The resistivity times λ is 7.21 × 10⁻¹⁶ Ω m² in the ab plane and 19.9 along c, with a harmonic mean of 9.15.", "The mean plasma frequency is 3.39 eV for the majority spin and 2.95 eV for the minority spin, which add in squares. In these sums the two spins have 0.84 and 0.19 states per eV and atom, with root-mean-square velocities of 2.67 and 4.94 × 10⁵ m/s. With one relaxation time, the current's spin polarisation is 14%, in favour of the majority spin.", "The remaining notes are on the crystal's structure and ground state.", "The magnetic order is undecided, since the lowest states are too close to rank with confidence."]}, "run_times": {"this_property": ["r²SCAN single point with band energies, 14 runs (10 atoms, 676 k-points, spin-polarised): from 9 s (bands at 63 k-points) to 45 s (bands at 477 k-points) on 16 vCPUs, summing to 6.1 min.", "BoltzTraP2, band interpolation and Boltzmann transport, 5 runs (10 atoms): from 15 s (28 bands, 63 irreducible k-points) to 93 s (30 bands, 2,384 irreducible k-points) on 4 vCPUs (AMD EPYC), summing to 2.9 min.", "Together these used 1.8 vCPU-hours."]}}